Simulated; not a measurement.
{"formula": "CuScO2", "space_group": "R-3m", "property": "band gap", "method": {"name": "HSE06, without phonons or spin–orbit coupling, but for the values that name the coupling", "program": "dft", "known_error": "In our tests on 80 compounds of Cu or Ag, HSE06 missed the measured gap by 0.35 eV on average, and was usually too narrow."}, "notes": ["HSE06's band edges were sought on its k-mesh, at points where the ground state's bands lie at or near their edges, and where its own levels pointed to a narrower gap. So a place that symmetry doesn't fix is usually taken from those bands, and is only rough.", "Coordinates of k are in the reciprocal axes of the conventional cell.", "The remaining notes are on the crystal's structure and ground state.", "r²SCAN binds monovalent Cu in oxides too weakly against divalent Cu and the metal, by about 0.1 eV for each Cu atom in our test against measurement. So it makes Cu₂O unstable against CuO and Cu, though the real one is stable."], "values": {"band_gap_eV": 3.6, "gap_type": "indirect", "valence_top_at": "near k = (0.33, 0.33, 0.5)", "conduction_bottom_at": "zone-boundary point k = (0.5, 0, 0.5)", "least_direct_gap_eV": 3.65, "least_direct_gap_at": "zone-boundary point k = (0.5, 0, 0.5)", "band_gap_with_spin_orbit_eV": 3.58}, "measured": ["The measured optical gap is 3.97 eV, the exciton's peak, at 20 K, by optical absorption, on a film, taken here to be of the form with space group R-3m (Hiraga et al., Applied Physics Letters, 2009).", "A measured optical gap includes the effect of vibrations, which usually narrow it, by as much as 1 eV in the widest gaps. The exciton's binding lowers it too, and only some calculations include that. It can lie above a calculated one where the gap is indirect or forbidden, or where it is read from a Tauc plot, which depends on the kind of transition that is assumed.", "Measured: optical gap 3.88 eV (3-layer polytype, powder, UV-vis absorption spectra)."], "structure": {"cell": {"a": 3.216, "c": 17.031}, "sites": [["Cu", "3a", 0, 0, 0], ["Sc", "3b", 0, 0, 0.5], ["O", "6c", 0, 0, 0.107]], "relaxed_in": "r²SCAN", "starting_structure": "a measured one from the Crystallography Open Database"}, "ground_state": {"method": "r²SCAN", "program": "dft", "energy_above_hull_meV_per_atom": 12, "band_gap_eV": 2.47, "magnetic_order": "none"}, "notes_on_the_results": {"notes": ["The gap with spin–orbit coupling is HSE06's, less the 0.02 eV that the coupling takes from the gap in r²SCAN on this structure."]}, "run_times": {"this_property": ["HSE06 single point with band energies, 2 runs (4 atoms, 196 k-points): 11 s (bands at 1 k-point) and 16 s (bands at 3 k-points) on 16 vCPUs.", "r²SCAN+SOC single point with band energies (4 atoms, 196 k-points, with a search for the band edges): 30 s on 4 vCPUs (Intel Xeon).", "Together these used 9.2 vCPU-minutes.", "Of these, the runs added for a study of the band edges with spin–orbit coupling used 2.0 vCPU-minutes."]}}